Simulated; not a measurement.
{"formula": "PbAlO(BO3)", "space_group": "Pnma", "property": "the elastic constants, and the bulk, shear and Young's moduli, in a hybrid", "method": {"name": "small strains in a hybrid, starting from the crystal as relaxed in PBE0", "program": "dft", "run_in": "PBE0", "as_run": ["The DFT code strained the relaxed crystal in PBE0. Its stresses are corrected for a coarse k-mesh by runs of r²SCAN."], "by_quantity": ["bulk modulus: PBE0, Hill's mean"], "in_general": "The crystal is strained slightly along each independent direction, in the hybrid that relaxed it and its own magnetic order. Each cell's atoms are relaxed on a coarse k-mesh, and r²SCAN's change of stress on a fine one corrects for that, except in a magnetic or correlated insulator, or where a strain nearly closes r²SCAN's gap. The moduli are Hill's means at 0 K. The DFT code relaxes the crystal and each strained cell's atoms, and gives the stresses. Our own scripts combine them and fit the constants."}, "notes": ["The DFT code strained the relaxed crystal in PBE0. Its stresses are corrected for a coarse k-mesh by runs of r²SCAN."], "caution": "Some of these results are doubtful; see the notes after them.", "structure": {"cell": {"a": 7.121, "b": 5.747, "c": 7.99}, "sites": [["Pb", "4c", 0.0778, 0.25, 0.362], ["Al", "4a", 0, 0, 0], ["B", "4c", 0.2706, 0.25, 0.7568], ["O", "4c", 0.1621, 0.25, 0.8988], ["O", "4c", 0.4053, 0.25, 0.3873], ["O", "8d", 0.1724, 0.5444, 0.1844]], "relaxed_in": "PBE0", "starting_structure": "a measured one from the Crystallography Open Database"}, "values": {"bulk_modulus_in_GPa": 83, "shear_modulus_in_GPa": 52, "Young's_modulus_in_GPa": 130}, "notes_on_the_results": {"notes": ["Elastic constants in GPa (atoms relaxed under strains of about 1%, x along a and y in the plane of a and b): C₁₁ = 83.8, C₁₂ = 36.3, C₁₃ = 78.2, C₂₂ = 239, C₂₃ = 66.9, C₃₃ = 141, C₄₄ = 87.7, C₅₅ = 76.2, C₆₆ = 61.1.", "A polycrystal, by Hill's mean: bulk modulus 83.3 GPa, shear modulus 52.3 GPa, Young's modulus 130 GPa, Poisson's ratio 0.24. The crystal is so anisotropic that the mean is only a rough guide, since Reuss's and Voigt's bounds put the shear modulus between 40.8 and 63.8 GPa.", "Held at PBE0's lattice and not its own, and with its atoms relaxed, r²SCAN gives a bulk modulus of 85.0 GPa and a shear modulus of 52.5 GPa."]}, "run_times": {"this_calculation": ["r²SCAN relaxation in a fixed cell for the elastic constants, 7 runs (28 atoms, 72 k-points): from 13 s to 39 s (both of those: 6 steps) on 16 vCPUs, summing to 2.7 min.", "PBE0 relaxation in a fixed cell for the elastic constants, 6 runs (28 atoms, 12 k-points): from 17 s to 52 s (both of those: 3 steps) on 16 vCPUs, summing to 3.1 min.", "r²SCAN single point for the elastic constants, 6 runs (28 atoms, 12 k-points): 6 to 8 s each on 4 vCPUs (AMD EPYC), summing to 42 s.", "r²SCAN single point for the elastic constants, 6 runs (28 atoms, 72 k-points): 8 to 19 s each on 16 vCPUs, summing to 77 s.", "Together these used 1.9 vCPU-hours."]}}